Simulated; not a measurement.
{"formula": "LiTlZrCl6", "space_group": "P-31c", "property": "spin–orbit splittings at the band edges", "method": {"name": "r²SCAN with spin–orbit coupling", "program": "dft", "known_error": "In our tests on 11 semiconductors with no atom heavier than tellurium, r²SCAN's split-off energies were typically 5% under the measured ones (in Carrier and Wei, arXiv:cond-mat/0403409), while its gaps are usually too narrow, and its spin splittings have had only one test against measurement (Sakano et al., arXiv:1205.3005)."}, "notes": ["The bands, and so the gap, were made self-consistent with spin–orbit coupling, with no atom moved.", "The crystal has an inversion, which with time reversal keeps every level twofold, so no band's spins are split.", "The remaining notes are on the crystal's structure and ground state.", "The gap of a halide in r²SCAN+rVV10 is typically 25 to 35% too narrow, by our tests."], "structure": {"cell": {"a": 6.547, "c": 13.529}, "sites": [["Li", "2c", "1/3", "2/3", 0.25], ["Tl", "2b", 0, 0, 0], ["Zr", "2d", "2/3", "1/3", 0.25], ["Cl", "12i", 0.0078, 0.3799, 0.6437]], "relaxed_in": "r²SCAN+rVV10", "starting_structure": "a calculated one from the Alexandria database"}, "values": {"r²SCAN_gap_without_the_coupling_eV": 3.1, "r²SCAN_gap_with_the_coupling_eV": 3.05, "valence_top_at": "Γ", "conduction_bottom_at": "M", "valence_spin_splitting_meV": 0, "valence_spin_splitting_coefficient_α_eV_Å": 0, "conduction_spin_splitting_meV": 0, "conduction_spin_splitting_coefficient_α_eV_Å": 0}, "ground_state": {"method": "r²SCAN+rVV10", "program": "dft", "energy_above_hull_meV_per_atom": 31, "magnetic_order": "none"}, "notes_on_the_results": {"notes": ["Without the coupling, neither edge is a threefold level that lies clear of the other bands, so no split-off energy is given."]}, "run_times": {"this_property": ["r²SCAN single point, 2 runs (18 atoms): 11 s (32 k-points) and 19 s (108 k-points) on 4 vCPUs (Intel Xeon).", "r²SCAN single point with band energies, 2 runs (18 atoms, 32 k-points): 7 s (bands at 21 k-points) and 13 s (bands at 38 k-points) on 16 vCPUs (Intel Xeon).", "r²SCAN+SOC single point with band energies (18 atoms, 32 k-points, with a search for the band edges over many further k-points): 15 s on 16 vCPUs (Intel Xeon).", "Together these used 11 vCPU-minutes."]}}